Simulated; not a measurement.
{"title": "A matched pair for the selective deposition of HfO₂: HfCl₄, with IMe as the inhibitor, on W(110) and on SiO₂", "precursor": "HfCl₄ [hafnium tetrachloride]", "inhibitor": "IMe [1,3-dimethylimidazol-2-ylidene]", "co-reactant": "H₂O [water]", "series": ["Selective deposition: HfCl₄ [hafnium tetrachloride], after each inhibitor, on two surfaces. The first is bare W(110), and the second is amorphous SiO₂ with 4.1 OH per nm²"], "method": "Plane-wave PAW DFT, on periodic slabs. Learned potentials quenched any glass and proposed the poses and paths, and r²SCAN+rVV10 refined the lowest, so it gives the structures, bond lengths and charges. The other functionals' energies are single points on those structures, with hybrids only where the slab has a gap. A lower pose or path may exist, and only a few sorts of first reaction were searched. On a layer those were up to three sorts at what is left of the surface, and one attack on the inhibitor.", "known_errors": "Such calculations failed our test of whether they predict a measured selectivity. A kinetic rule, which we fixed beforehand, turned their energies into a call of growth on one surface, on the other, or with no selectivity. It was right for 22 of 50 published cases (44%), where always saying “no selectivity” is right for 25. Of the 25 selective cases it got 6 and had 3 backwards, and it called 9 of the other 25 selective. Where all the functionals agreed it was right for 19 of 38. On 24 further cases it got 11, as does that same guess. This tests the slabs, the energies and that rule together, and says nothing of any one energy's accuracy. The simpler comparisons of rates that are given here weren't tested themselves, and neither they nor the methods' agreement should be read as a forecast of whether or where a film grows. Each surface is one small, ideal patch, which is taken to stay as it is. A rate is that of the most reactive site that was found, however scarce, so a face with few such sites can seem as reactive as one with many. Steps, grain boundaries, dirt, later reactions, the precursor's decomposition in the gas and the growth of nuclei are left out, so a ratio of first steps' rates isn't a film's selectivity. This method's transition states missed our check against measurements: r²SCAN+rVV10 put 18 of 19, mostly of small molecules on silicon and metals, lower against the gas than experiments do, and was off by 0.38 eV on average (76% of their mean size, or 3.7 decades in a rate at 250 °C), and rev-vdW-DF2 by 0.30 eV (59%). A second check judged r²SCAN+rVV10's mean errors by pass marks that we fixed beforehand. Its measurements are mostly of small molecules, and its desorptions mostly of weakly bound ones, near 200 K. The 55 free-energy barriers to desorption from metals were 22% off, mostly too high, which passes, but is no better than guessing one value for all (rev-vdW-DF2 was 30% off, mostly too low, and misses). Without Au and Ag r²SCAN+rVV10's error is 32%, which would miss. The 31 on bare oxides and graphite were 18% off, which passes (rev-vdW-DF2 was 29% off, and misses). The 20 prefactors of desorption were 1.5 decades off, mostly too high, which only just passes, but is no better than guessing one value for all. The 16 free-energy barriers to a first reaction on metals were 26% off, mostly too low, which misses (rev-vdW-DF2 was 26% off, mostly too low, and misses). The 14 free-energy barriers to a layer's decomposition on metals were 51% off, mostly too high, which misses, and is no better than guessing one value for all (rev-vdW-DF2 was 50% off, and misses). The worst was four times too high, in a perfect layer that left its fragments no free site, and 3 more layers gave no value. The 10 chances that a precursor reacts at a collision were 4.2 decades off, too high in 8, which misses, and is no better than guessing one value for all (rev-vdW-DF2 was 4.0 decades off, too high in 8, and misses). About half of those references are our estimates from the dose that saturates a face, whereas the calculation is for its best site. The 12 chances that H₂ or CH₄ reacts at a collision with a metal were 1.6 decades off, too high in 12, which passes (rev-vdW-DF2 was 1.0 decades off, too high in 10, and passes). The 43 full layers' densities were 27% off, which misses. On metals the outcome was right for 42 of 43 molecules that react on heating, and 18 of 27 that leave whole, which misses. Another 5 of its slowest cases hadn't ended. No rate was checked for a precursor of Mo, Ru or Hf, on a native oxide, or for any precursor on a layer. The SiO₂ slab isn't in its lowest form. The values here count from the slab as it was prepared, unless they say otherwise.", "definitions": "Energies are electronic ones, in eV, with no zero-point term. A binding energy, a top and a reaction energy count from the surface and the molecule apart, and are negative where they lie lower. A reaction's top is its highest saddle, or what stands in for one, and its products may lie higher still. Its barrier is that top above the whole molecule's bound state, as it's given. No barrier was searched between that state and the gas or a path's start, so the desorption barrier is taken as the binding's size. A reaction's values are those of the site where its path was followed, and its product may lie lower at another. A table of the fastest reaction's rates takes each method's own fastest at each temperature. But on a layer each reaction's way in from the gas was followed too, and gives the top where it's the harder step. A layer's loss counts from the intact layer, with any co-reactant apart. It's that of one of the better-held molecules, so a weaker one may go sooner, and the last ones later. A method that has no value for it is given r²SCAN+rVV10's in the fates. Those and the uptakes are a freshly dosed layer's, before any co-reactant. A star marks what is bound to the surface, and ·H a molecule or ligand that has taken up a hydrogen.", "rates": {"about": "Rates are by transition-state theory, from each named method's energies on r²SCAN+rVV10's structures, with a value for each temperature. The spread is the range of the methods' logarithms. rev-vdW-DF2 and optB88-vdW are close kin, so their agreement shows little. Gases are ideal, with their translation, rigid rotation, symmetry number and spin. Calculated vibrations are r²SCAN+rVV10's harmonic ones, of the whole molecule and of the surface's light atoms that it engages. A small imaginary one counts as real, and any under 50 cm⁻¹ is raised to that. Vibrations from the clean face are r²SCAN+rVV10's harmonic ones for the same sort of state without the inhibitor, so they leave out any entropy that crowding takes. Estimated vibrations come from a rule of ours, which turns a gas's rigid motions into soft vibrations and is fitted to calculated ones, so their prefactors are only typical ones. On 919 calculated states, most of them outside that fit, it misses the free energy's thermal part by 12% on average (about 13-fold in a rate at 280 °C), and by far more with bulky ligands, so it's shifted to match a like calculated state where there is one. Every site is taken to cover 0.2 nm², to match the calculated one, to ignore its neighbours and to trap each molecule that strikes it while it's empty. Desorption follows from that by detailed balance. “At once” marks a constant over kT/h, about 10¹³ s⁻¹, where this theory fails and no spread is given. A reaction's rate is how fast an unreacted site is converted for good, if that were its only reaction. A product can fall back until its by-product leaves, or until a further step uses it up, which is assumed to take a second. Only the time that a site spends unreacted is counted, so a rate can exceed that step's. A layer's group that leaves as a molecule counts as lost only once it's in the gas. An H atom that splits off an arriving molecule on a metal is assumed not to return. The rate includes the wait for a molecule, so it can't exceed the collisions, and methods that all reach that limit may still differ on the barrier. Tunnelling, other conformers and a weakly bound molecule's free gliding are left out, so the spread isn't the whole error. These are single steps on an ideal face, and not rates of growth.", "celsius": [150, 250, 350], "pressures_Pa": {"precursor": 10, "inhibitor": 100, "co-reactant": 100}}, "surfaces": {"W(110)": {"is": "bare W(110)", "work_function_eV": {"r²SCAN+rVV10": 4.99}}, "SiO₂": {"is": "amorphous SiO₂ with 4.1 OH per nm²", "note": "This is one patch of 1.5 nm² of one glass, whose sites differ from each other and from other patches'. It has strained small rings, and hollows about 5 Å deep.", "slab's_band_edges_from_the_vacuum_eV": {"r²SCAN+rVV10": {"highest_filled": -8.15, "lowest_empty": -1.93}, "HSE06-D3(BJ)": {"highest_filled": -9.09, "lowest_empty": -1.75}}}}, "precursor_on_the_clean_surfaces": {"W(110)": {"cell": "1.13 nm², 64 atoms before the gas, 3×3 k-points and 510 eV", "whole_molecule": {"held_by": "4 bonds between its Hf and the face's W and 3 bonds between its Cl and the face's W", "shortest_distances_Å": {"its Hf to the face's W": 2.76, "its Cl to the face's W": 2.51}, "its_most_stretched_bond": "Hf–Cl, by 10%", "bader_charge_of_the_bound_molecule_e": -0.65, "binding_energy_eV": {"r²SCAN+rVV10": -3.09, "rev-vdW-DF2": -2.74, "optB88-vdW": -2.7, "spread": "0.39 eV (13%)"}, "vibrations": "calculated", "desorption": {"log10_prefactor_per_second_at_250_C": 17.4, "log10_rate_constant_per_second": {"r²SCAN+rVV10": [-18.1, -11.3, -6.7], "rev-vdW-DF2": [-14.0, -8.0, -3.9], "optB88-vdW": [-13.5, -7.6, -3.6], "spread": [4.6, 3.7, 3.1]}}}, "fastest_reaction_by_r²SCAN+rVV10_at_250_C": {"equation": "HfCl₄ → HfCl₃* + Cl*", "doubts": ["Some of these results are doubtful; see the notes after them."], "sort": "scission of its Hf–Cl bond", "lengths_at_its_top_Å": {"Hf–Cl, parting": 3.27}, "bader_charge_of_the_gas's_atoms_at_its_end_e": -1.16, "reaction_energy_eV": {"rev-vdW-DF2": -2.66, "optB88-vdW": -2.48}, "vibrations": "calculated", "log10_prefactor_per_second_at_250_C": 12.2, "notes_on_the_results": {"doubts": ["By r²SCAN+rVV10 at 250 °C its product mostly falls back, so its rate rests on the assumed further step, and would be higher if that is quicker, as when its parts move apart on the metal or one of them desorbs."]}}}, "SiO₂": {"cell": "1.45 nm², 101 atoms before the gas, 1×1 k-points and 540 eV", "whole_molecule": {"held_by": "2 bonds between its Hf and the face's O and 2 hydrogen bonds between its Cl and the face's H", "shortest_distances_Å": {"its Hf to the face's O": 2.32, "its Cl to the face's H": 2.36}, "its_most_stretched_bond": "Hf–Cl, by 6%", "bader_charge_of_the_bound_molecule_e": -0.04, "binding_energy_eV": {"r²SCAN+rVV10": -1.32, "rev-vdW-DF2": -1.03, "optB88-vdW": -1.28, "HSE06-D3(BJ)": -1.36, "ωB97M-V": -1.44, "spread": "0.41 eV (31%)"}, "vibrations": "calculated", "desorption": {"log10_prefactor_per_second_at_250_C": 17.4, "log10_rate_constant_per_second": {"r²SCAN+rVV10": [3.0, 5.7, 7.6], "rev-vdW-DF2": [6.4, 8.5, 9.9], "optB88-vdW": [3.5, 6.2, 8.0], "HSE06-D3(BJ)": [2.5, 5.4, 7.3], "ωB97M-V": [1.6, 4.6, 6.7], "spread": [4.8, 3.9, 3.2]}}}, "fastest_reaction_by_r²SCAN+rVV10_at_250_C": {"equation": "O–H* + HfCl₄ → O–HfCl₃* + HCl", "sort": "exchange of its Cl with the face's O–H", "lengths_at_its_top_Å": {"O–H, parting": 1.39, "H–Cl, forming": 1.43, "Hf–O, forming": 2.1}, "reaction_energy_with_the_by_product_in_the_gas_eV": {"r²SCAN+rVV10": -0.56, "rev-vdW-DF2": -0.43, "optB88-vdW": -0.59, "HSE06-D3(BJ)": -0.66, "ωB97M-V": -0.67, "spread": "0.24 eV (43%)"}, "desorption_barrier_of_the_by_product_eV": {"r²SCAN+rVV10": 0.5, "rev-vdW-DF2": 0.4, "optB88-vdW": 0.49, "HSE06-D3(BJ)": 0.43, "ωB97M-V": 0.49, "spread": "0.10 eV (20%)"}, "vibrations": "calculated", "log10_prefactor_per_second_at_250_C": 12.5}}}, "inhibitor_on_the_clean_surfaces": {"W(110)": {"cell": "1.13 nm², 64 atoms before the gas, 3×3 k-points and 510 eV", "whole_molecule": {"held_by": "7 bonds between its C and the face's W and 2 bonds between its N and the face's W", "shortest_distances_Å": {"its C to the face's W": 2.11, "its N to the face's W": 2.1}, "its_most_stretched_bond": "C–C, by 8%", "bader_charge_of_the_bound_molecule_e": -1.21, "binding_energy_eV": {"r²SCAN+rVV10": -4.1, "rev-vdW-DF2": -3.63, "optB88-vdW": -3.43, "spread": "0.67 eV (16%)"}, "vibrations": "calculated", "desorption": {"log10_prefactor_per_second_at_250_C": 19.4, "log10_rate_constant_per_second": {"r²SCAN+rVV10": [-29.2, -19.9, -13.6], "rev-vdW-DF2": [-23.5, -15.3, -9.8], "optB88-vdW": [-21.2, -13.4, -8.2], "spread": [8.0, 6.5, 5.4]}}}, "fastest_reaction_by_r²SCAN+rVV10_at_250_C": {"equation": "IMe → C₅H₇N₂* + H*, by C–H scission", "doubts": ["Some of these results are doubtful; see the notes after them."], "sort": "scission of one of its C–H bonds", "lengths_at_its_top_Å": {"C–H, parting": 1.48}, "bader_charge_of_the_gas's_atoms_at_its_end_e": -2.01, "reaction_energy_eV": {"r²SCAN+rVV10": -4.5, "rev-vdW-DF2": -3.88, "optB88-vdW": -3.58, "spread": "0.92 eV (20%)"}, "vibrations": "calculated", "log10_prefactor_per_second_at_250_C": 12.6, "notes_on_the_results": {"doubts": ["Its reaction energy is that of a lower form of the product, to which no way was calculated."]}}}, "SiO₂": {"cell": "1.45 nm², 101 atoms before the gas, 1×1 k-points and 540 eV", "whole_molecule": "No adsorbed state in which it stays whole is given.", "fastest_reaction_by_r²SCAN+rVV10_at_250_C": {"equation": "O–H* + IMe → O* and (IMe·H)*", "doubts": ["Some of these results are doubtful; see the notes after them."], "sort": "protonation of its carbene by the face's O–H", "bader_charge_of_the_gas's_atoms_at_its_end_e": 0.66, "reaction_energy_eV": {"r²SCAN+rVV10": -2.14, "rev-vdW-DF2": -2.17, "optB88-vdW": -2.38, "HSE06-D3(BJ)": -2.19, "ωB97M-V": -2.01, "spread": "0.37 eV (17%)"}, "vibrations": "calculated", "notes_on_the_results": {"doubts": ["No barrier was found on the path to its product, so its rate is an upper limit."]}}, "notes_on_the_results": {"doubts": ["No bound state of the whole molecule was found, as the poses that DFT relaxed reacted."]}}}, "inhibitor_layers": {"W(110)": {"form": "a layer of C₅H₇N₂ from IMe, held by C–W bonds (IMe → C₅H₇N₂* + ½ H₂)", "molecules_in_the_cell": 5, "molecules_per_nm2": 3.4, "height_Å": 5.3, "bonds_to_the_face": {"C–W": {"for_each_molecule": 2.8, "mean_Å": 2.29}}, "share_of_the_face_hidden_from_above": 0.92, "widest_opening_from_above_Å": 1.5, "widest_opening_with_one_missing_Å": 4.3, "energy_of_adding_the_first_eV": {"r²SCAN+rVV10": -3.41, "rev-vdW-DF2": -3.02, "optB88-vdW": -2.8, "spread": "0.61 eV (18%)"}, "loss_by_H₂O": {"equation": "C₅H₇N₂* + H₂O → IMe + OH*", "doubts": ["Some of these results are doubtful; see the notes after them."], "note": "In r²SCAN+rVV10 its top is crossed far faster than this, and the rate is set by the escape of what leaves.", "reaction_energy_with_the_by_product_adsorbed_eV": {"r²SCAN+rVV10": -0.61, "rev-vdW-DF2": -0.55, "optB88-vdW": -0.69, "spread": "0.14 eV (23%)"}, "reaction_energy_with_the_by_product_in_the_gas_eV": {"r²SCAN+rVV10": 1.13, "rev-vdW-DF2": 0.97, "optB88-vdW": 0.95, "spread": "0.18 eV (16%)"}, "the_same_with_the_product_settled_to_a_lower_form_which_the_rates_do_not_use_eV": {"r²SCAN+rVV10": 0.85, "rev-vdW-DF2": 0.71, "optB88-vdW": 0.73, "spread": "0.14 eV (16%)"}, "vibrations": "calculated", "notes_on_the_results": {"doubts": ["The layer is crowded, in that its weakest molecule gains 1.5 eV less than a lone one in r²SCAN+rVV10. Any one molecule's loss can relieve that, so a fast loss may only thin the layer."]}}}, "SiO₂": {"form": "a layer of C₅H₉N₂ from IMe, in place of some of the face's H (IMe + H* → C₅H₉N₂*)", "doubts": ["Some of these results are doubtful; see the notes after them."], "molecules_in_the_cell": 1, "molecules_per_nm2": 0.7, "height_Å": 2.6, "share_of_the_face_hidden_from_above": 0.25, "widest_opening_from_above_Å": 9.8, "face's_protons_left_in_the_cell": {"O–H": 5}, "energy_of_adding_the_first_eV": {"r²SCAN+rVV10": -2.24, "rev-vdW-DF2": -2.24, "optB88-vdW": -2.5, "HSE06-D3(BJ)": -2.26, "ωB97M-V": -2.17, "spread": "0.33 eV (15%)"}, "notes_on_the_results": {"doubts": ["The layer that we call full hides 25% of the face, not counting the face's own groups, and has an opening 9.8 Å wide. One more molecule can be added, and only our criterion on its energy stops the layer there."]}}}, "precursor_on_a_full_layer": {"W(110)": {"cell": "1.48 nm², with 154 atoms in the slab and its layer, 2×2 k-points and a cutoff of 510 eV", "not_searched": ["No attack on the inhibitor was searched, since none of the usual sorts suits it and this precursor."], "whole_molecule": {"held_by": "bonding of its Hf to an inhibitor's C", "shortest_distances_Å": {"its Hf to an inhibitor's C": 2.53}, "height_of_its_Hf_above_the_undisturbed_layer's_highest_heavy_atom_Å": 1.1, "bader_charge_of_the_bound_molecule_e": -0.23, "binding_energy_eV": {"r²SCAN+rVV10": -0.83, "rev-vdW-DF2": -0.59, "optB88-vdW": -0.72, "spread": "0.24 eV (29%)"}, "vibrations": "estimated", "desorption": {"log10_prefactor_per_second_at_250_C": 18.3, "log10_rate_constant_per_second": {"r²SCAN+rVV10": [9.1, 10.9, 12.1], "rev-vdW-DF2": [12.0, "at once", "at once"], "optB88-vdW": [10.5, 12.0, 13.0], "spread": [2.9, null, null]}}}}, "SiO₂": {"note": "These take the layer as given, though r²SCAN+rVV10 doesn't show it to stay at 350 °C.", "cell": "1.45 nm², with 116 atoms in the slab and its layer, 1×1 k-points and a cutoff of 540 eV", "doubts": ["Some of these results are doubtful; see the notes after them."], "not_searched": ["No attack on the inhibitor was searched, since none of the usual sorts suits it and this precursor."], "whole_molecule": {"held_by": "bonding of its Hf to the face's O and hydrogen bonding of its Cl to the face's H", "shortest_distances_Å": {"its Cl to the face's H": 2.05, "its Hf to the face's O": 2.01}, "height_of_its_Hf_above_the_undisturbed_layer's_highest_heavy_atom_Å": 0.1, "bader_charge_of_the_bound_molecule_e": -0.12, "binding_energy_eV": {"r²SCAN+rVV10": -2.37, "rev-vdW-DF2": -1.97, "optB88-vdW": -2.23, "HSE06-D3(BJ)": -2.41, "ωB97M-V": -2.52, "spread": "0.55 eV (23%)"}, "vibrations": "estimated", "desorption": {"log10_prefactor_per_second_at_250_C": 18.0, "log10_rate_constant_per_second": {"r²SCAN+rVV10": [-10.4, -4.9, -1.3], "rev-vdW-DF2": [-5.6, -1.1, 2.0], "optB88-vdW": [-8.7, -3.6, -0.1], "HSE06-D3(BJ)": [-10.8, -5.3, -1.5], "ωB97M-V": [-12.1, -6.4, -2.5], "spread": [6.5, 5.3, 4.5]}}}, "fastest_reaction_by_r²SCAN+rVV10_at_250_C": {"equation": "O–H* + HfCl₄ → O–HfCl₃* + HCl", "sort": "exchange of its Cl with the face's O–H", "lengths_at_its_top_Å": {"O–H, parting": 1.46, "H–Cl, forming": 1.39, "Hf–O, forming": 2.03}, "reaction_energy_with_the_by_product_in_the_gas_eV": {"r²SCAN+rVV10": -1.49, "rev-vdW-DF2": -1.24, "optB88-vdW": -1.43, "HSE06-D3(BJ)": -1.56, "ωB97M-V": -1.68, "spread": "0.44 eV (30%)"}, "desorption_barrier_of_the_by_product_eV": {"r²SCAN+rVV10": 0.39, "rev-vdW-DF2": 0.37, "optB88-vdW": 0.43, "HSE06-D3(BJ)": 0.42, "ωB97M-V": 0.37, "spread": "0.06 eV (15%)"}, "vibrations": "from the clean face and estimated", "log10_prefactor_per_second_at_250_C": 13.1}, "notes_on_the_results": {"doubts": ["A proton of the surface has already moved in the bound state, from which no path was searched, so a barrier from it is an upper limit, and a rate that waits on it a lower one.", "Other bonds changed too, or an inhibitor was pushed up, and the energies include that."]}}}, "precursor_on_a_layer_with_one_molecule_missing": {"W(110)": {"cell": "1.48 nm², with 140 atoms in the slab and its layer, 2×2 k-points and a cutoff of 510 eV", "not_searched": ["No further reaction was searched, since in the learned potential the precursor reacts freely with the face itself."], "whole_molecule": {"held_by": "no bond or hydrogen bond, going by distances", "shortest_distances_Å": {"its Cl to the face's W": 3.04}, "height_of_its_Hf_above_the_undisturbed_layer's_highest_heavy_atom_Å": 0.8, "bader_charge_of_the_bound_molecule_e": -0.26, "binding_energy_eV": {"r²SCAN+rVV10": -0.66, "rev-vdW-DF2": -0.58, "optB88-vdW": -0.77, "spread": "0.19 eV (29%)"}, "vibrations": "estimated", "desorption": {"log10_prefactor_per_second_at_250_C": 16.5, "log10_rate_constant_per_second": {"r²SCAN+rVV10": [9.9, 11.2, 12.0], "rev-vdW-DF2": [10.9, 12.0, 12.7], "optB88-vdW": [8.6, 10.1, 11.1], "spread": [2.3, 1.9, 1.6]}}}, "fastest_reaction_by_r²SCAN+rVV10_at_250_C": {"equation": "HfCl₄ → HfCl₃* + Cl*", "sort": "scission of its Hf–Cl bond", "lengths_at_its_top_Å": {"Hf–Cl, parting": 4.08}, "reaction_energy_eV": {"r²SCAN+rVV10": -2.63, "rev-vdW-DF2": -2.23, "optB88-vdW": -2.26, "spread": "0.40 eV (15%)"}, "vibrations": "from the clean face and estimated"}, "notes_on_the_results": {"doubts": ["The precursor binds less strongly here than on the full layer. That layer's pose was tried here too, less the missing molecule, and did worse than there."]}}, "SiO₂": "The cell holds one molecule, so this is the clean surface."}, "comparison": {"about": "These are calculated steps on ideal slabs, and no forecast of whether or where a film grows, even where the methods agree. A rule that we built on such steps called 22 of 50 published cases of selective deposition rightly (44%), where always saying “no selectivity” gets 25. What follows comes from the same states as the rates above. The precursor's uptake is how often an empty site gains it for at least a second. Where the bound molecule stays that long, every collision is assumed to count, less any that a calculated saddle before that state turns back. Otherwise it's the collisions times the chance of its likeliest reaction that leaves its central atom there. It has a range where a product can fall back or carry that atom off, or where the whole molecule, if it ignored its neighbours, would fill most sites but leaves within a second, as the further step that uses that state up takes a second or no time. Where r²SCAN+rVV10 has a by-product leave within that second, its calculated exit is the further step, and gives no range. By our own criterion the inhibitor stays where a lone molecule takes the layer's form within 100 s at 100 Pa, and then can't return to the gas within a second. A form that loses an H to a metal, or an acidic one to a bare metallic nitride's N or a metal's adsorbed O (whose hop to the metal is assumed), stays instead unless it's over 0.2 eV uphill in free energy, with that H adsorbed or gone as H₂ at 0.1 Pa, and always where we lack the H's energy. The layer is then taken to be complete, unless heat removes one of its molecules, or takes one over the top of a scission on a metal (other than a β hydrogen's), within a second, which may only thin it, and the precursor then has no rate. Nor has it where a form that wouldn't last crosses such a top, or loses one of two fragments other than H, sooner than it returns to the gas. Otherwise, where no form stays the surface is taken to be clean, though a few molecules may still break there, and where only another form does, whose layer wasn't calculated, the precursor has no rate. A layer is full by our own cut-off on what a further molecule gains, and a missing molecule's site is as it was before the inhibitor came. Further bonds, cross-links and reactions of a molecule's leftover ligands are left out, and only a few sorts of loss were searched. A form that has given off a by-product is assumed not to return, though on a hydroxylated oxide it might, by taking a neighbouring OH's proton.", "the_inhibitor's_fate": {"W(110)": {"note": "These leave out its decomposition, which has no calculated rate.", "r²SCAN+rVV10": ["stays unless it decomposes", "stays unless it decomposes", "stays unless it decomposes"], "rev-vdW-DF2": ["stays unless it decomposes", "stays unless it decomposes", "stays unless it decomposes"], "optB88-vdW": ["stays unless it decomposes", "stays unless it decomposes", "stays unless it decomposes"]}, "SiO₂": {"note": "These leave out its decomposition, which has no calculated rate.", "r²SCAN+rVV10": ["stays", "stays", "doesn't stay"], "rev-vdW-DF2": ["stays", "stays", "doesn't stay"], "optB88-vdW": ["stays", "stays", "stays"], "HSE06-D3(BJ)": ["stays", "stays", "doesn't stay"], "ωB97M-V": ["stays", "stays", "doesn't stay"]}}, "log10_of_the_precursor's_uptake_on_W(110)_over_that_on_SiO₂": {"without the inhibitor": {"r²SCAN+rVV10": [0.0, 0.0, 0.0], "rev-vdW-DF2": [0.1, 0.4, 1.0], "optB88-vdW": [0.0, 0.0, 0.1], "spread": [0.1, 0.4, 1.0]}}, "at_250_C": {"without the inhibitor": "By r²SCAN+rVV10, on W(110) the precursor binds by 3.1 eV and stays, and is assumed to be taken up at every collision, which is an upper limit, as any barrier on its way in is left out. On SiO₂ the precursor is taken up by reacting (O–H* + HfCl₄ → O–HfCl₃* + HCl), at about 10^4 s⁻¹. Its calculated uptake is within tenfold on the two by all 3 methods. It's over 1 s⁻¹ on both by all 3 methods."}}}